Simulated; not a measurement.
{"formula": "Ba2MgAl2", "space_group": "C2/m", "property": "relaxed structure and formation energy", "method": {"name": "r²SCAN", "program": "dft", "known_error": "On alloys and other crystals with few anions or none in our tests, it missed measured formation enthalpies by 0.05 eV per atom and volumes by 1.5% on average. Its competing phases and elements may have used any of our builds. Put on one zero, their energies agreed within 0.13 meV per atom in nine of ten, but about one magnetic run in fifty ended in another state."}, "notes": ["A learned potential took the relaxation's first steps, and DFT finished it. No distortion of lower symmetry was looked for, except any that an order of spins or orbitals brings, so the crystal may be unstable against one.", "The hull is built from a list of measured and predicted phases of these elements, in the same method. Most of those were relaxed by a learned potential and then loosely by DFT, which in a few left the potential's cell as it was.", "The states at the Fermi level are averaged over about 0.1 eV.", "A label such as Ba1 counts that element's sites, in the structure's order.", "The formation energy is relative to bcc Ba, hcp Mg and fcc Al.", "Our list of phases has no other structure of this formula, so none was compared."], "structure": {"cell": {"a": 11.767, "b": 5.327, "c": 12.001, "beta": 115.68}, "sites": [["Ba", "4i", 0.0907, 0, 0.383], ["Ba", "4i", 0.3134, 0, 0.8267], ["Mg", "4i", 0.359, 0, 0.1364], ["Al", "4i", 0.0786, 0, 0.9477], ["Al", "4i", 0.4008, 0, 0.3968]], "relaxed_in": "r²SCAN", "before_relaxation": {"source": "a calculated one from the Alexandria database", "space_group": "C2/m", "cell": {"a": 11.762, "b": 5.324, "c": 12.051, "beta": 116.13}, "sites": [["Ba", "4i", 0.0913, 0, 0.3846], ["Ba", "4i", 0.3116, 0, 0.8255], ["Mg", "4i", 0.3612, 0, 0.1369], ["Al", "4i", 0.0777, 0, 0.9466], ["Al", "4i", 0.3993, 0, 0.3957]]}}, "values": {"formation_energy_eV_per_atom": -0.169, "energy_above_hull_meV_per_atom": 67, "cohesive_energy_eV_per_atom": 2.76, "band_gap_eV": 0.0, "states_at_fermi_level_per_eV_per_atom": 0.69, "unenhanced_sommerfeld_coefficient_mJ_per_K2_per_mol_of_atoms": 1.62, "density_g_per_cm3": 3.46, "volume_Å3_per_atom": 33.9, "magnetic_order": "none", "dimensions_of_bonding": 3, "is_polar": false, "nearest_neighbours_Å": {"Al–Al": 2.56, "Mg–Al": 2.95, "Ba–Mg": 3.49, "Ba–Al": 3.53}, "neighbours": {"Ba1": "6 Al at 3.53 to 3.72 Å, 2 Mg at 4.04 Å and 6 Ba at 4.14 to 4.46 Å", "Ba2": "4 Mg (2 at 3.49, 1 at 3.52 and 1 at 3.68 Å), 7 Al at 3.61 to 3.87 Å and 3 Ba (2 at 4.14 and 1 at 4.31 Å)", "Mg": "4 Al (1 at 2.95, 2 at 3.05 and 1 at 3.09 Å) and 6 Ba at 3.49 to 4.04 Å", "Al1": "1 Al at 2.65 Å, 3 Mg (2 at 3.05 and 1 at 3.09 Å) and 6 Ba at 3.59 to 3.87 Å", "Al2": "1 Al at 2.56 Å, 1 Mg at 2.95 Å and 7 Ba at 3.53 to 3.84 Å"}, "lowest_mixture_of_other_formulas": [{"formula": "Ba4Al5", "space_group": "P6_3/mmc", "share_of_atoms": 0.72, "formation_energy_eV_per_atom": -0.292, "structure_is_from": "the Materials Project"}, {"formula": "BaMg2", "space_group": "P6_3/mmc", "share_of_atoms": 0.174, "formation_energy_eV_per_atom": -0.097, "structure_is_from": "the Materials Project"}, {"formula": "Ba6Mg23", "space_group": "Fm-3m", "share_of_atoms": 0.105, "formation_energy_eV_per_atom": -0.084, "structure_is_from": "the Materials Project"}], "energy_above_that_mixture_meV_per_atom": 67}, "notes_on_the_results": {"notes": ["No lower state came from starting with parallel or opposed spins. The first, coarse run had moments, which died in the relaxation."]}, "run_times": {"relaxation_and_ground_state": ["The learned potential PET-MAD, first guess at the structure, which DFT may not use (10 atoms): 12 s on 4 vCPUs (Intel Xeon).", "r²SCAN single point, 3 runs (10 atoms): from 13 s (120 k-points, light settings) to 17 s (30 k-points, spin-polarised) on 4 vCPUs (AMD EPYC), summing to 44 s.", "r²SCAN single point, 8 runs: from 8 s (10 atoms, 120 k-points, spin-polarised, light settings) to 22 s (20 atoms, 60 k-points, spin-polarised, light settings) on 16 vCPUs (AMD EPYC), summing to 1.9 min.", "r²SCAN relaxation, 2 runs (10 atoms, 128 k-points, spin-polarised, 5 steps): 23 to 24 s each on 16 vCPUs (AMD EPYC).", "r²SCAN single point with band energies (10 atoms, 128 k-points, bands at 221 k-points): 14 s on 16 vCPUs (AMD EPYC).", "Together these used 50 vCPU-minutes."]}}